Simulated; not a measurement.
{"formula": "Co2Al5", "space_group": "P6_3/mmc", "property": "core-level shift in X-ray photoemission", "of": {"line": "Al 2p", "reference": "aluminium, in space group 225"}, "method": {"name": "r²SCAN without spin–orbit coupling, with a core electron lifted to the Fermi level on one atom in a supercell of 56 atoms, and the valence electrons relaxed (ΔSCF). Our own script subtracts the reference crystal's result", "program": "VASP 6.6.1", "known_error": "In our tests on 43 lines of metals it missed the measured shifts by 0.3 eV on average, and Pd's and Pt's in intermetallics were about 0.6 too high."}, "notes": ["The sites of Al are numbered as the structure lists them, and a value without a site is the mean over its atoms.", "A positive shift is a higher binding energy than the reference's. The initial-state part is from the level's depth in the ground state, and the screening part is positive where the hole is screened less well than in the reference. Satellites, vibrations and surfaces are left out.", "The level's depth is from the crystal's own cell, and the screening part from two runs of the supercell with the same settings, with the hole and without. There the hole's atom is a species of its own, and the others may have softer PAW files.", "The reference was calculated at its measured structure."], "values": {"binding_energy_from_the_fermi_level_eV": 72.36, "binding_energy_shift_eV": -0.34, "initial_state_part_eV": -0.67, "screening_part_eV": 0.33, "binding_energy_from_the_fermi_level_by_site_eV": {"Al1": 72.07, "Al2": 72.5, "Al3": 72.34}, "binding_energy_shift_by_site_eV": {"Al1": -0.63, "Al2": -0.2, "Al3": -0.36}, "initial_state_part_by_site_eV": {"Al1": -1.09, "Al2": -0.48, "Al3": -0.69}, "screening_part_by_site_eV": {"Al1": 0.46, "Al2": 0.29, "Al3": 0.33}, "counted_from": "the Fermi level", "reference_counted_from": "the Fermi level"}, "structure": {"cell": {"a": 7.613, "c": 7.52}, "sites": [["Co", "2c", "1/3", "2/3", 0.25], ["Co", "6h", 0.8731, 0.7462, 0.25], ["Al", "2a", 0, 0, 0], ["Al", "6h", 0.5318, 0.0636, 0.25], ["Al", "12k", 0.1938, 0.3876, 0.061]], "relaxed_in": "r²SCAN", "starting_structure": "a measured one from the Crystallography Open Database"}, "ground_state": {"method": "r²SCAN", "program": "our DFT code", "energy_above_hull_meV_per_atom": 0, "magnetic_order": "none"}, "run_times": {"this_property": ["VASP, r²SCAN ground state with its core levels, 2 runs: 12 s (1 atom, 23×23×23 k-mesh) and 4.9 min (28 atoms, 7×7×7 k-mesh) on 16 vCPUs (AMD EPYC).", "VASP, r²SCAN ΔSCF core-level binding energy from a ground state and a core-hole run, 4 runs: from 77 s (27 atoms, 4×4×4 k-mesh) to 14 min (56 atoms, 32 k-points) on 16 vCPUs (AMD EPYC), summing to 37 min.", "Together these used 11 vCPU-hours.", "Its runs, timed or not, include those on its reference."]}}